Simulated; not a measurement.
{"formula": "C16H12N2O4S", "space_group": "P-1", "property": "relaxed structure and formation energy", "method": {"name": "r²SCAN+rVV10", "program": "dft", "known_error": "On molecular and organic crystals with hydrogen in our tests, none with a Hubbard U, it put 14 formation energies 0.1 eV per atom below their measured enthalpies, and made volumes 5% too small, on average. Its competing phases and elements may have used any of our builds. Put on one zero, their energies agreed within 0.13 meV per atom in nine of ten, but about one magnetic run in fifty ended in another state."}, "notes": ["The hull is built from a list of measured and predicted phases of these elements, in the same method. Most of those were relaxed by a learned potential and then loosely by DFT, which in a few left the potential's cell as it was.", "The formation energy leaves out zero-point energy, which matters with so much hydrogen, and in our tests those of compounds rich in N–H bonds lay 0.06 to 0.19 eV per atom below their measured enthalpies.", "The cohesive energy is relative to free atoms, and not to free molecules.", "An organic compound can lie far above the hull and still keep, since its bonds change only over high barriers.", "The groups are judged by their atoms' distances, and leave out bonds to metals.", "A label such as C1 counts that element's sites, in the structure's order.", "The formation energy is relative to graphite, H₂ molecules, O₂ molecules, N₂ molecules and orthorhombic S₈.", "Our list of phases has no other structure of this formula, so none was compared.", "In a crystal of molecules, the gap in r²SCAN+rVV10 was typically 35 to 45% narrower than by G₀W₀ in our tests."], "structure": {"cell": {"a": 4.787, "b": 11.511, "c": 13.267, "alpha": 106.44, "beta": 99.32, "gamma": 99.31}, "sites": [["C", "2i", 0.039, 0.1986, 0.1993], ["C", "2i", 0.0425, 0.2488, 0.8666], ["C", "2i", 0.108, 0.2156, 0.7608], ["C", "2i", 0.1372, 0.6628, 0.1046], ["C", "2i", 0.1526, 0.1622, 0.291], ["C", "2i", 0.156, 0.1929, 0.9425], ["C", "2i", 0.1852, 0.6489, 0.2881], ["C", "2i", 0.2319, 0.1271, 0.4671], ["C", "2i", 0.2451, 0.6092, 0.1862], ["C", "2i", 0.2913, 0.6024, 0.3691], ["C", "2i", 0.3222, 0.077, 0.2957], ["C", "2i", 0.3192, 0.0927, 0.92], ["C", "2i", 0.3652, 0.0564, 0.396], ["C", "2i", 0.4197, 0.5224, 0.166], ["C", "2i", 0.4706, 0.5234, 0.7539], ["C", "2i", 0.4634, 0.5165, 0.3475], ["H", "2i", 0.026, 0.7024, 0.9481], ["H", "2i", 0.2313, 0.1327, 0.5499], ["H", "2i", 0.2481, 0.0356, 0.8362], ["H", "2i", 0.2409, 0.6356, 0.4474], ["H", "2i", 0.2896, 0.0375, 0.9736], ["H", "2i", 0.3307, 0.5885, 0.7689], ["H", "2i", 0.4203, 0.1963, 0.1442], ["H", "2i", 0.4044, 0.0281, 0.2285], ["H", "2i", 0.4495, 0.5193, 0.5896], ["H", "2i", 0.4701, 0.4933, 0.0871], ["H", "2i", 0.4495, 0.8668, 0.0658], ["H", "2i", 0.4891, -0.0087, 0.4135], ["O", "2i", 0.0221, 0.7353, 0.3137], ["O", "2i", 0.1915, 0.7663, 0.8128], ["O", "2i", 0.206, 0.633, 0.0148], ["O", "2i", 0.2669, 0.1478, 0.7281], ["N", "2i", 0.105, 0.232, 0.0401], ["N", "2i", 0.2003, 0.1876, 0.1222], ["S", "2i", 0.0488, 0.2166, 0.4109]], "relaxed_in": "r²SCAN+rVV10", "before_relaxation": {"source": "a measured one from the Crystallography Open Database", "space_group": "P-1", "cell": {"a": 4.863, "b": 11.833, "c": 13.296, "alpha": 107.11, "beta": 100.38, "gamma": 97.55}, "sites": [["C", "2i", 0.0318, 0.1993, 0.1974], ["C", "2i", 0.0388, 0.2517, 0.8664], ["C", "2i", 0.1028, 0.2193, 0.76], ["C", "2i", 0.1403, 0.6615, 0.1062], ["C", "2i", 0.1463, 0.162, 0.2887], ["C", "2i", 0.1535, 0.1983, 0.9433], ["C", "2i", 0.1924, 0.6475, 0.2893], ["C", "2i", 0.2359, 0.1294, 0.4644], ["C", "2i", 0.2522, 0.6082, 0.1877], ["C", "2i", 0.2969, 0.6023, 0.3699], ["C", "2i", 0.3201, 0.0801, 0.2933], ["C", "2i", 0.3201, 0.1004, 0.921], ["C", "2i", 0.3682, 0.0614, 0.395], ["C", "2i", 0.4275, 0.5244, 0.1693], ["C", "2i", 0.4636, 0.522, 0.7519], ["C", "2i", 0.4677, 0.5179, 0.349], ["H", "2i", 0.014, 0.698, 0.948], ["H", "2i", 0.2486, 0.1294, 0.5365], ["H", "2i", 0.2502, 0.048, 0.8456], ["H", "2i", 0.252, 0.629, 0.4386], ["H", "2i", 0.2976, 0.0528, 0.9692], ["H", "2i", 0.3447, 0.5797, 0.7656], ["H", "2i", 0.391, 0.201, 0.14], ["H", "2i", 0.3987, 0.0407, 0.2351], ["H", "2i", 0.4599, 0.5138, 0.596], ["H", "2i", 0.4735, 0.4985, 0.1007], ["H", "2i", 0.4779, 0.8642, 0.0665], ["H", "2i", 0.481, 0.007, 0.4124], ["O", "2i", 0.0262, 0.7333, 0.3146], ["O", "2i", 0.1997, 0.7691, 0.8166], ["O", "2i", 0.2081, 0.6303, 0.0157], ["O", "2i", 0.26, 0.1509, 0.7281], ["N", "2i", 0.0996, 0.2368, 0.0397], ["N", "2i", 0.1959, 0.1917, 0.1226], ["S", "2i", 0.0444, 0.215, 0.4085]]}}, "values": {"formation_energy_eV_per_atom": -0.193, "energy_above_hull_meV_per_atom": 248, "cohesive_energy_eV_per_atom": 5.21, "band_gap_eV": 2.57, "gap_is_direct": false, "least_direct_gap_eV": 2.79, "density_g_per_cm3": 1.62, "volume_Å3_per_atom": 9.64, "magnetic_order": "none", "covalent_groups_of_non_metals_per_formula_unit": {"C16H12N2O4S": 1}, "dimensions_of_bonding": 0, "is_polar": false, "nearest_neighbours_Å": {"H–N": 1.03, "C–H": 1.08, "C–O": 1.22, "C–N": 1.32, "C–C": 1.37, "C–S": 1.7}, "neighbours": {"C1": "1 O at 1.24 Å, 1 N at 1.37 Å and 1 C at 1.45 Å", "C2 and C9": "3 C at 1.39 to 1.46 Å", "C3": "2 O at 1.22 and 1.38 Å and 1 C at 1.45 Å", "C4 and C7": "1 O at 1.26 to 1.36 Å and 2 C at 1.39 to 1.46 Å", "C5": "2 C at 1.38 and 1.45 Å (129° apart) and 1 S at 1.72 Å", "C6": "1 N at 1.32 Å and 2 C at 1.42 and 1.48 Å", "C8": "1 H at 1.08 Å, 1 C at 1.37 Å and 1 S at 1.70 Å (C–C–S 112°)", "C10, C11, C13, C14, C15 and C16": "1 H at 1.08 to 1.09 Å and 2 C at 1.37 to 1.40 Å (C–C–C 113 to 121°)", "C12": "3 H (1 at 1.08 and 2 at 1.09 Å) and 1 C at 1.48 Å", "H1": "1 N at 1.05 Å, facing 1 O at 1.59 Å (N–H···O 140°)", "H2, H3, H4, H5, H6, H8, H9, H10, H11 and H12": "1 C at 1.08 to 1.09 Å", "H7": "1 N at 1.03 Å, facing 1 O at 1.79 Å (N–H···O 172°)", "O1": "2 C at 1.36 and 1.38 Å (123° apart)", "O2, O3 and O4": "1 C at 1.22 to 1.26 Å", "N1 and N2": "1 H at 1.03 to 1.05 Å, 1 C at 1.32 to 1.37 Å and 1 N at 1.37 Å (C–N–N 115 to 124°)", "S": "2 C at 1.70 and 1.72 Å (92° apart)"}, "lowest_mixture_of_other_formulas": [{"formula": "C", "share_of_atoms": 0.438}, {"formula": "(NH4)2CO3·H2O", "space_group": "Pnma", "share_of_atoms": 0.324, "formation_energy_eV_per_atom": -0.855, "structure_is_from": "OQMD"}, {"formula": "H2O", "space_group": "R-3", "share_of_atoms": 0.114, "formation_energy_eV_per_atom": -1.067, "structure_is_from": "the Materials Project"}, {"formula": "(NH4)2S5", "space_group": "P2_1/c", "share_of_atoms": 0.071, "formation_energy_eV_per_atom": -0.3, "structure_is_from": "the Materials Project"}, {"formula": "(NH4)2S", "space_group": "Fm-3m", "share_of_atoms": 0.052, "formation_energy_eV_per_atom": -0.377, "structure_is_from": "OQMD"}], "energy_above_that_mixture_meV_per_atom": 248}, "measured": ["Measured at 100 K: a = 4.863 Å, b = 11.833 Å, c = 13.296 Å, α = 107.11°, β = 100.38° and γ = 97.55° (Helliwell et al., Acta Crystallographica E, 2011; COD 2229826). The relaxed volume is 4.3% smaller. In the measured cell, the relaxed fractional coordinates put every atom but H within 0.09 Å of its measured place, and every H within 0.21 Å. A measured place of H is often rough, above all where it was found with X-rays, which hardly see H and put it too near the atom that it is bonded to."], "notes_on_the_results": {"notes": ["DFT reaches this structure both by itself and after a learned potential has taken the relaxation's first steps. No distortion of lower symmetry was looked for, except any that an order of spins or orbitals brings, so the crystal may be unstable against one.", "The strongest bonds, judged by their lengths, form separate C₁₆H₁₂O₄N₂S groups, and the shortest contact between those is H–O at 1.79 Å. Between atoms other than H it is O–N at 2.82 Å.", "No moments survive from a start with parallel spins.", "The band gap is indirect, from the zone-boundary point k = (−0.5, 0.5, 0.5) to the zone-boundary point k = (0, 0, 0.5). The least direct gap lies at a point near k = (0, 0.12, 0.43). Here k is in the reciprocal axes of the conventional cell."]}, "run_times": {"relaxation_and_ground_state": ["The learned potential PET-MAD, first guess at the structure, which DFT may not use (70 atoms): 51 s on 4 vCPUs (Intel Xeon).", "r²SCAN+rVV10 single point, 2 runs (70 atoms, 16 k-points, spin-polarised): 31 to 42 s each on 16 vCPUs (Intel Xeon).", "r²SCAN+rVV10 relaxation, 5 runs (70 atoms): from 13 s (16 k-points, 2 steps) to 87 s (16 k-points, 16 steps) on 16 vCPUs (Intel Xeon), summing to 3.5 min.", "r²SCAN+rVV10 single point with band energies, 4 runs (70 atoms, 16 k-points): from 22 s (bands at 15 k-points) to 32 s (bands at 53 k-points) on 16 vCPUs, summing to 1.8 min.", "Together these used 1.8 vCPU-hours."]}}